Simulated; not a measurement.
{"material": "amorphous Hf₈₄La₁₆ oxide", "family": "amorphous high-κ oxides", "design": {"base": "Hf", "second": "La", "second_percent": 16, "third": null, "third_percent": 0, "fourth": null, "fourth_percent": 0, "nitrogen": 0}, "nominal_atomic_percent": {"Hf": 28.77, "La": 5.48, "O": 65.75}, "method": "One cell of this glass, which learned potentials quenched from the melt and DFT then relaxed. One cell's values scatter about the glass's. Springs kept the hot anions from pairing. So fast a quench leaves more disorder than a real glass has, and the composition may really crystallise or unmix. VASP then calculated the cells in r²SCAN+rVV10 at one k-point, without spin. A cell counts as relaxed if no force is over 0.15 eV/Å. A learned potential proposes how the ions follow a strain or a field, and directions in which it slides are pinned. That can leave one cell's modulus a fifth too high. The moduli are Voigt's averages, an upper bound. Neighbours are counted within 1.32 times the cation's usual distance to its three nearest anions, and their means are over the cations. The mean bond length averages each kind of bond's median. The formation energy is from the elements' crystals and molecules, whose runs had their own cutoff and k-meshes, with no correction. The electrons' responses are plain r²SCAN's. The spectrum is of independent electrons on a finer mesh, with the empty bands raised by HSE06's shift. Tauc's line is fitted where α is 30,000 to 200,000 per cm, and no gap is given where it ends well below the cells' lowest transitions. The index is at 633 nm, from ε∞ in a finite field, with that spectrum's dispersion.", "check_against_measurements": {"summary": "Against measurements on dense films and bulk glasses of oxides and oxynitrides, this method's mean error, and its root-mean-square error in a change, were: density 1% low and 5% (45 cases); Young's modulus 18% low and 21% (29 cases); index 1% high and 3% (34 cases); dielectric constant κ 3% low and 37% (76 cases); Tauc gap 13% low and 23% (31 cases, and 1 with no value). Over amorphous materials of all sorts, they were 1% high and 2% for 50 bond lengths, and 1% high and 13% for 53 coordination numbers. No formation energy or thermal conductivity was compared.", "properties": {"density": {"bar": "met", "least_change_taken_as_resolved": "12%"}, "Young's modulus": {"bar": "missed, with an error in a change of 21% (23% among films), against a bar of 11% and 64% for predicting no change", "least_change_taken_as_resolved": "26%"}, "refractive index": {"bar": "missed, with an error in a change of 4.1% among films, against a bar of 3.5% and 19% for predicting no change", "least_change_taken_as_resolved": "7%"}, "dielectric constant κ": {"bar": "missed, with an error in a change of 37% (45% among films), against a bar of 15% and 90% for predicting no change", "least_change_taken_as_resolved": "57%"}, "Tauc gap": {"bar": "missed, with an error in a change of 23%, against a bar of 9% and 39% for predicting no change", "least_change_taken_as_resolved": "26%"}, "mean bond length": {"bar": "missed, with an error in a change of 2.7% among films, against a bar of 2% and 22% for predicting no change", "least_change_taken_as_resolved": "4%"}, "mean coordination number": {"bar": "missed, with an error in a change of 13% (15% among films), against a bar of 10% and 69% for predicting no change", "least_change_taken_as_resolved": "17%"}}}, "atoms_in_the_cell": {"Hf": 29, "La": 6, "O": 67}, "density_g_per_cm3": 8.636, "youngs_modulus_gpa": 140.758, "mean_coordination": 6.371, "mean_bond_length_angstrom": 2.17, "formation_energy_ev_per_atom": -3.758, "static_dielectric_constant": 18.758, "refractive_index": 2.059, "tauc_gap_ev": 5.613, "bulk_modulus_gpa": 126.969, "shear_modulus_gpa": 53.51, "electronic_dielectric_constant": 4.121, "hse06_gap_between_levels_at_gamma_ev": 5.411, "failures": [], "structure_from_the_learned_potential": {"cubic_cell_side_angstrom": 11.113, "positions_angstrom": {"Hf": [[9.605, 3.924, 1.488], [8.174, 3.042, 6.807], [9.201, 6.549, 3.527], [4.622, 1.024, 0.932], [7.255, 10.17, 0.483], [4.588, 2.711, 6.542], [4.915, 7.686, 6.423], [8.046, 8.598, 5.581], [0.299, 3.466, 10.092], [3.602, 2.286, 9.241], [5.981, 6.444, 3.224], [10.809, 3.38, 4.809], [9.08, 6.575, 10.83], [0.86, 1.751, 2.089], [0.999, 0.663, 7.172], [10.25, 9.328, 1.282], [1.766, 7.34, 0.445], [5.463, 10.851, 4.164], [3.592, 4.327, 0.816], [1.832, 10.657, 10.834], [7.364, 6.441, 8.057], [5.3, 7.341, 10.496], [2.778, 5.532, 8.689], [9.221, 0.429, 3.704], [4.077, 8.953, 1.96], [10.794, 5.946, 6.974], [3.265, 2.192, 3.777], [2.227, 8.679, 7.708], [9.713, 0.842, 9.471]], "La": [[10.055, 8.916, 8.766], [6.874, 3.001, 3.487], [2.482, 5.626, 3.912], [1.398, 9.637, 3.922], [6.157, 10.546, 8.361], [7.141, 3.046, 10.201]], "O": [[10.332, 10.945, 7.766], [1.446, 3.278, 3.59], [7.694, 3.333, 1.353], [7.255, 0.606, 3.916], [3.106, 6.795, 6.993], [5.429, 7.09, 8.404], [10.101, 2.224, 2.813], [7.402, 4.454, 8.087], [10.99, 10.916, 2.593], [4.181, 9.266, 7.461], [2.094, 5.553, 1.324], [5.56, 7.489, 1.511], [0.812, 4.979, 8.481], [3.737, 3.733, 5.007], [2.541, 7.738, 2.602], [1.206, 9.232, 1.045], [5.023, 1.568, 2.877], [0.434, 7.79, 7.251], [9.802, 4.173, 6.544], [4.404, 1.084, 5.27], [8.575, 8.542, 0.268], [8.251, 1.795, 8.308], [9.566, 2.318, 10.787], [3.536, 8.329, 0.072], [0.251, 1.979, 8.743], [4.812, 2.913, 10.929], [5.718, 10.296, 1.993], [9.858, 4.735, 10.6], [10.1, 4.725, 3.381], [3.882, 9.642, 3.874], [7.413, 5.225, 3.763], [4.562, 6.861, 4.535], [10.665, 10.438, 10.609], [0.426, 3.518, 1.022], [6.42, 0.874, 0.046], [3.033, 2.506, 1.694], [7.534, 7.819, 3.681], [6.412, 3.077, 5.87], [2.372, 3.743, 10.107], [1.142, 1.299, 0.148], [3.235, 10.712, 1.328], [6.148, 9.507, 5.606], [8.646, 10.589, 1.905], [3.626, 0.542, 10.189], [1.666, 10.048, 6.245], [2.068, 7.315, 9.444], [0.373, 1.664, 5.631], [0.763, 5.194, 5.448], [3.998, 4.064, 7.968], [7.917, 8.687, 7.631], [9.319, 10.024, 4.974], [9.435, 6.973, 5.554], [10.88, 7.508, 11.042], [5.379, 1.787, 8.302], [10.441, 8.006, 2.841], [9.354, 6.563, 8.595], [2.021, 0.724, 3.527], [8.841, 5.916, 1.554], [4.77, 4.877, 2.387], [2.782, 1.693, 7.502], [7.119, 6.356, 10.207], [6.736, 6.853, 6.181], [5.917, 9.248, 10.295], [8.918, 2.305, 4.994], [1.616, 10.157, 8.897], [4.057, 5.692, 10.416], [8.144, 10.66, 9.753]]}}, "structure_relaxed_by_dft": {"cubic_cell_side_angstrom": 11.084, "positions_angstrom": {"Hf": [[9.575, 3.907, 1.486], [8.155, 3.021, 6.792], [9.179, 6.526, 3.513], [4.613, 1.014, 0.922], [7.246, 10.137, 0.479], [4.565, 2.723, 6.531], [4.9, 7.678, 6.394], [8.031, 8.57, 5.561], [0.298, 3.448, 10.072], [3.59, 2.287, 9.222], [5.968, 6.419, 3.205], [10.788, 3.381, 4.798], [9.057, 6.546, 10.797], [0.866, 1.749, 2.07], [1.002, 0.647, 7.148], [10.225, 9.306, 1.276], [1.765, 7.323, 0.474], [5.447, 10.832, 4.158], [3.564, 4.31, 0.819], [1.832, 10.621, 10.796], [7.326, 6.425, 8.042], [5.271, 7.329, 10.457], [2.762, 5.529, 8.671], [9.207, 0.444, 3.706], [4.078, 8.933, 1.96], [10.751, 5.926, 6.966], [3.251, 2.187, 3.774], [2.22, 8.655, 7.686], [9.703, 0.837, 9.446]], "La": [[10.013, 8.891, 8.751], [6.833, 2.996, 3.488], [2.48, 5.615, 3.915], [1.376, 9.609, 3.902], [6.141, 10.551, 8.354], [7.122, 3.047, 10.165]], "O": [[10.301, 10.915, 7.736], [1.449, 3.271, 3.58], [7.662, 3.326, 1.354], [7.241, 0.594, 3.904], [3.084, 6.781, 6.953], [5.38, 7.062, 8.378], [10.081, 2.225, 2.806], [7.381, 4.436, 8.061], [10.959, 10.898, 2.564], [4.169, 9.252, 7.442], [2.079, 5.532, 1.348], [5.56, 7.471, 1.493], [0.8, 4.969, 8.477], [3.73, 3.74, 4.998], [2.529, 7.72, 2.581], [1.205, 9.212, 1.053], [5.004, 1.554, 2.868], [0.419, 7.769, 7.241], [9.77, 4.159, 6.527], [4.388, 1.091, 5.265], [8.563, 8.517, 0.241], [8.219, 1.775, 8.303], [9.554, 2.297, 10.785], [3.521, 8.331, 0.072], [0.258, 1.973, 8.709], [4.797, 2.907, 10.908], [5.706, 10.278, 1.978], [9.809, 4.701, 10.569], [10.092, 4.719, 3.375], [3.881, 9.61, 3.871], [7.409, 5.208, 3.753], [4.551, 6.863, 4.506], [10.663, 10.407, 10.582], [0.43, 3.52, 1.026], [6.404, 0.858, 11.082], [3.016, 2.486, 1.687], [7.514, 7.802, 3.669], [6.399, 3.058, 5.86], [2.365, 3.741, 10.092], [1.153, 1.309, 0.118], [3.219, 10.686, 1.333], [6.146, 9.497, 5.601], [8.623, 10.555, 1.904], [3.623, 0.534, 10.156], [1.654, 10.008, 6.209], [2.079, 7.319, 9.418], [0.366, 1.642, 5.596], [0.77, 5.175, 5.45], [3.982, 4.063, 7.963], [7.89, 8.633, 7.614], [9.314, 9.988, 4.954], [9.406, 6.942, 5.543], [10.864, 7.476, 11.007], [5.372, 1.801, 8.288], [10.436, 7.98, 2.834], [9.323, 6.528, 8.576], [2.015, 0.717, 3.514], [8.817, 5.901, 1.552], [4.748, 4.857, 2.396], [2.776, 1.699, 7.475], [7.087, 6.339, 10.184], [6.708, 6.821, 6.159], [5.903, 9.224, 10.263], [8.893, 2.289, 4.978], [1.623, 10.159, 8.851], [4.026, 5.685, 10.407], [8.152, 10.606, 9.726]]}}, "run_times": ["melt and quench on the learned potential PET-MAD-S 1.6 (with VASP's single points, to correct its pressure), 6 runs (97 to 102 atoms): 6,612 to 7,772 s each on 4 vCPUs (AMD EPYC).", "r²SCAN+rVV10 relaxation in VASP, 6 runs (97 to 102 atoms): 569 to 2,387 s each on 16 vCPUs (AMD EPYC, Intel Xeon).", "r²SCAN response to a field in VASP, 4 runs (97 to 102 atoms): 2,082 to 3,278 s each on 16 vCPUs (AMD EPYC).", "r²SCAN+rVV10 force constants in VASP, 4 runs (97 to 102 atoms): 812 to 1,218 s each on 16 vCPUs (AMD EPYC).", "r²SCAN+rVV10 elastic constants in VASP, 6 runs (97 to 102 atoms): 1,247 to 2,516 s each on 16 vCPUs (AMD EPYC).", "HSE06 levels in VASP, 4 runs (97 to 102 atoms): 256 to 518 s each on 16 vCPUs (AMD EPYC, Intel Xeon).", "r²SCAN optical spectrum in VASP, 4 runs (97 to 102 atoms): 723 to 1,432 s each on 16 vCPUs (AMD EPYC, Intel Xeon)."]}